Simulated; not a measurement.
{"formula": "Sr6In2ON", "space_group": "Fm-3m", "property": "a calculation that gave no result", "of": {"calculation": "a fit to the energies of spin orders", "settings": {"transition": "Néel"}}, "method": {"name": "a fit to the energies of spin orders, for the crystal as relaxed in r²SCAN+rVV10", "program": "The DFT code for the ground state"}, "notes": ["The remaining notes are on the crystal's structure and ground state.", "r²SCAN+rVV10 can choose the wrong magnetic order, or give one to a crystal that really has none."], "caution": "Some of these results are doubtful; see the notes after them.", "structure": {"cell": {"a": 10.435}, "sites": [["Sr", "24e", 0.252, 0, 0], ["In", "8c", 0.25, 0.25, 0.25], ["O", "4a", 0, 0, 0], ["N", "4b", 0.5, 0.5, 0.5]], "relaxed_in": "r²SCAN+rVV10", "starting_structure": "a calculated one from the Alexandria database"}, "ground_state": {"method": "r²SCAN+rVV10", "program": "dft", "energy_above_hull_meV_per_atom": 0, "magnetic_order": "antiferromagnetic"}, "notes_on_the_results": {"notes": ["Those differ slightly, which adds to the error of any difference between the runs, and can by itself fail a check.", "The calculation in r²SCAN+rVV10 gave no ordering temperature. The couplings were to be fitted to the energies of collinear orders. 10 runs were made, in cells of up to 20 atoms, of which 5 are left out, for moments that changed their sizes or directions. The k-meshes have 32 to 64 points. The order's distortion, which is averaged out of the structure, is left out of these runs too. It lowers the calculated order, so the model can understate that order's stability and its ordering temperature. That leaves too few to fix the couplings, so there are no values. Spins that turn over or change size with their order don't follow a Heisenberg model.", "The remaining notes are on the crystal's structure and ground state.", "In its magnetic order, a distortion strains the crystal by up to 0.4% and shifts atoms by up to 0.03 Å, which is averaged out in the structure that is given.", "In r²SCAN+rVV10, a gap as narrow as this crystal's is often half the real one, or less."]}, "run_times": {"this_calculation": ["r²SCAN+rVV10 single point, 9 runs (20 atoms, spin-polarised): from 9 s (32 k-points) to 25 s (36 k-points) on 16 vCPUs (AMD EPYC), summing to 2.2 min.", "r²SCAN+rVV10 single point (10 atoms, 4×4×4 k-mesh, spin-polarised): 13 s on 4 vCPUs (AMD EPYC).", "r²SCAN+rVV10 single point, 2 runs (10 atoms, 4×4×4 k-mesh, spin-polarised): 42 to 50 s each on 4 vCPUs (AMD EPYC).", "r²SCAN+rVV10 single point (20 atoms, 32 k-points, spin-polarised): 1.7 min on 16 vCPUs (AMD EPYC).", "Together these used 70 vCPU-minutes."]}}